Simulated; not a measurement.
{"formula": "K4Ac3BiO8", "space_group": "R-3m", "property": "electric field gradients and quadrupole couplings", "method": {"name": "r²SCAN", "program": "dft", "known_error": "In our tests on 74 crystals, 83 quadrupole couplings of various elements lay typically 10% from the measured ones, and within 25% four times in five, though small ones can be far off."}, "notes": ["The gradients are for atoms at rest. Vzz is the tensor's principal value of largest size. A coupling is the size of eQVzz/h, for the isotope's tabulated quadrupole moment Q (Stone, IAEA, INDC(NDS)-0833, 2021, and for Bi arXiv:2503.19488). A site's number counts its element's sites in the structure's order. The gradients are calculated with harder PAW data than usual, which can change the gradients at elements other than Bi by about a tenth.", "Spin–orbit coupling is left out, which can move the gradients at and beside Bi. In our tests it moved some heavy elements' by next to nothing, and Bi's in Bi₂Se₃ by over half.", "The remaining notes are on the crystal's structure and ground state.", "With spin–orbit coupling a gap in r²SCAN is usually too narrow, so it needn't be nearer the real one than the gap without."], "values": {"sites": {"K1": {"Vzz_1e21_V_per_m2": -0.84, "asymmetry": 0.0, "isotope": "39K", "quadrupole_coupling_size_MHz": 1.22, "highest_NQR_line_MHz": 0.61}, "K2": {"Vzz_1e21_V_per_m2": -1.92, "asymmetry": 0.34, "isotope": "39K", "quadrupole_coupling_size_MHz": 2.79, "highest_NQR_line_MHz": 1.42}, "Bi": {"Vzz_1e21_V_per_m2": 0.52, "asymmetry": 0.0, "Vzz_axis": "along c", "isotope": "209Bi", "quadrupole_coupling_size_MHz": 5.35, "highest_NQR_line_MHz": 0.891}, "Ac": {"Vzz_1e21_V_per_m2": 44.5, "asymmetry": 0.25}, "O1": {"Vzz_1e21_V_per_m2": 1.4, "asymmetry": 0.0, "isotope": "17O", "quadrupole_coupling_size_MHz": 0.867, "highest_NQR_line_MHz": 0.26}, "O2": {"Vzz_1e21_V_per_m2": 5.2, "asymmetry": 0.21, "isotope": "17O", "quadrupole_coupling_size_MHz": 3.22, "highest_NQR_line_MHz": 0.957}}}, "structure": {"cell": {"a": 7.564, "c": 18.799}, "sites": [["K", "3a", 0, 0, 0], ["K", "9e", 0.5, 0, 0], ["Bi", "3b", 0, 0, 0.5], ["Ac", "9d", 0.5, 0, 0.5], ["O", "6c", 0, 0, 0.2328], ["O", "18h", 0.1631, 0.8369, 0.5667]], "relaxed_in": "r²SCAN", "starting_structure": "a calculated one from the Alexandria database"}, "ground_state": {"method": "r²SCAN", "program": "dft", "energy_above_hull_meV_per_atom": 53, "magnetic_order": "none"}, "notes_on_the_results": {"notes": ["By Löwdin's projections, Bi's p orbital along the axis of Vzz holds 0.60 electrons, and the two across it 0.54 each on average. These counts move charge from anions to cations, so they compare only between sites with like neighbours, and to about 0.03 electron. In our tests an imbalance of under 0.2 electron followed the gradient poorly.", "The remaining notes are on the crystal's structure and ground state.", "Without spin–orbit coupling, a wide gap in r²SCAN of an oxide of Bi is typically within about 10% of the measured edge of absorption."]}, "run_times": {"this_property": ["r²SCAN single point with electric field gradients (16 atoms, 5×5×5 k-mesh, 800 eV cutoff): 49 s on 4 vCPUs (Intel Xeon).", "r²SCAN single point (16 atoms, 5×5×5 k-mesh): 38 s on 4 vCPUs (Intel Xeon).", "Together these used 5.8 vCPU-minutes."]}}